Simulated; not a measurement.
{"formula": "Ti3Cu4", "space_group": "I4/mmm", "property": "magnetic ground state among collinear orders", "method": {"name": "r²SCAN", "program": "dft", "known_error": "On metals with no moment on V to Ni or in an f shell in our tests, it told rightly whether a magnet has a net moment or is an antiferromagnet in 4 of 7, gave moments to 7 of 18 that have no magnetic order, and made weak magnets' moments several times too large."}, "notes": ["The moments are spins alone, and a site's is that within a sphere whose radius is about 0.4 of its atom's shortest bond.", "A label such as Ti1 counts that element's sites, in the structure's order.", "r²SCAN can give a metal moments that are too large, or that the real one lacks, and can choose the wrong order."], "caution": "Some of these results are doubtful; see the notes after them.", "structure": {"cell": {"a": 3.113, "c": 19.793}, "sites": [["Ti", "2a", 0, 0, 0], ["Ti", "4e", 0, 0, 0.293], ["Cu", "4e", 0, 0, 0.1342], ["Cu", "4e", 0, 0, 0.4295]], "relaxed_in": "r²SCAN", "starting_structure": "a measured one from the Crystallography Open Database"}, "values": {"magnetic_order": "antiferromagnetic", "kind_of_order_is_decided_in_this_method": false, "net_moment_μB_per_formula_unit": 0.0, "site_moments_μB": {"Ti1": [0.38, -0.38], "Cu2": [0.03, -0.03]}, "list_of_orders": [{"order": "the ground state's order (spins opposed in none of the Ti1–Ti1 pairs at 3.11 Å and all at 10.14 Å)", "energy_meV_per_magnetic_atom": -0.6}, {"order": "spins opposed in none of the Ti1–Ti1 pairs at 3.11 Å and half at 10.14 Å", "energy_meV_per_magnetic_atom": -0.1}, {"order": "parallel spins", "energy_meV_per_magnetic_atom": 0}, {"order": "spins opposed in 1/4 of the Ti1–Ti1 pairs at 3.11 Å and 1/4 at 10.14 Å", "energy_meV_per_magnetic_atom": 18.1}]}, "ground_state": {"method": "r²SCAN", "program": "dft", "energy_above_hull_meV_per_atom": 0}, "notes_on_the_results": {"notes": ["By their coarse meshes of k-points, the list's energies can be several meV off.", "The magnetic order is undecided, since the lowest states are too close to rank with confidence. One of them has a net moment of 0.5 μB per formula unit, and the values are for another. Spins are parallel out to 9.84 Å, and opposed in all of the Ti1–Ti1 pairs at 10.14 Å and in all at 11.05 Å. The spins form alternating (001) layers, 9.9 Å apart.", "This is the lowest state found from seven collinear starts. The list's distances and energies, per magnetic atom, are from rougher runs with fewer k-points, on the structure relaxed from parallel spins. With the full k-points, and relaxed only where that promised a gain, this state lies 1.7 meV per magnetic atom below parallel spins. The list leaves out further states, from +39 up. The atoms that count as magnetic here are 1/3 of the Ti."]}}